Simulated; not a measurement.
{"formula": "Zn4OS3", "space_group": "P-43m", "property": "phonon spectrum", "method": {"name": "harmonic phonons by finite displacements in r²SCAN", "program": "The DFT code for the forces and phonopy 4.13 for the interpolation, with our own scripts for the force constants and sums", "known_error": "In our tests of r²SCAN on insulators without moments, the highest optical frequency at Γ, without any longitudinal shift, was typically 1.3% from the measured one (91 crystals) and the entropy at 298 K 1.2% (62), with nine in ten within about 6 and 4%, but one soft polar mode was 30% too low."}, "notes": ["The force constants are from frozen waves at 6 distinct wavevectors, on a superlattice that is at least 17 Å across.", "The LO–TO splitting is from Born charges and ε∞ found by perturbation theory with r²SCAN.", "The optical frequencies at Γ are without the shift of the longitudinal modes.", "The sums over the modes are given whether or not the crystal survives to each temperature, and leave out anharmonicity and thermal expansion.", "An instability between the calculated wavevectors could be missed, as could a weak one to a uniform strain.", "The Debye temperature is that of a Debye spectrum with the same mean frequency, and can lie far from the usual one, which rests on the sound waves.", "The dispersion's lines are in the reciprocal axes of the conventional cell, and run from Γ up to the wave that doubles the primitive cell. A point with * is interpolated, which is least sure for the lowest branches, and can make a real mode imaginary. At ζ = 0 the longitudinal modes have their shift for that direction.", "The remaining notes are on the crystal's structure and ground state.", "The gap of an oxide of Zn, Cd, In or tetravalent Sn in r²SCAN is often half the real one."], "structure": {"cell": {"a": 5.178}, "sites": [["Zn", "4e", 0.2276, 0.2276, 0.2276], ["O", "1a", 0, 0, 0], ["S", "3c", 0, 0.5, 0.5]], "relaxed_in": "r²SCAN", "starting_structure": "a calculated one from the Open Quantum Materials Database"}, "values": {"has_imaginary_modes": false, "highest_frequency_cm-1": 443, "optical_frequencies_at_gamma_cm-1": [97, 97, 97, 103, 103, 103, 219, 219, 226, 280, 280, 280, 316, 316, 316, 332, 332, 332, 400, 400, 400], "highest_longitudinal_frequency_at_gamma_cm-1": 437, "frequencies_at_zone_boundary_cm-1": {"R": [68, 68, 68, 77, 77, 77, 78, 78, 208, 209, 209, 209, 283, 283, 283, 293, 293, 327, 327, 327, 346, 406, 406, 406], "X": [72, 72, 91, 91, 114, 114, 127, 128, 150, 156, 195, 205, 293, 293, 310, 310, 320, 324, 331, 331, 354, 405, 405, 443], "M": [79, 81, 84, 84, 101, 118, 125, 125, 176, 176, 183, 192, 283, 293, 311, 311, 313, 322, 322, 331, 357, 409, 419, 419]}, "dispersion_cm-1": {"(ζ, 0, 0)": {"ζ = 0": [0, 0, 0, 97, 97, 97, 103, 103, 104, 219, 219, 226, 280, 280, 316, 316, 316, 320, 332, 332, 351, 400, 400, 437], "ζ = 1/8*": [24, 24, 41, 97, 97, 101, 105, 105, 107, 215, 216, 223, 282, 282, 316, 316, 317, 320, 331, 331, 351, 401, 401, 437], "ζ = 1/4*": [47, 47, 81, 96, 96, 109, 109, 112, 115, 202, 208, 216, 286, 286, 315, 315, 318, 321, 331, 331, 352, 402, 402, 438], "ζ = 3/8*": [64, 64, 94, 94, 112, 112, 118, 123, 124, 181, 199, 209, 291, 291, 312, 312, 320, 323, 331, 331, 353, 404, 404, 441], "ζ = 1/2": [72, 72, 91, 91, 114, 114, 127, 128, 150, 156, 195, 205, 293, 293, 310, 310, 320, 324, 331, 331, 354, 405, 405, 443]}, "(ζ, ζ, 0)": {"ζ = 0": [0, 0, 0, 97, 97, 97, 103, 103, 104, 219, 219, 226, 280, 280, 316, 316, 316, 320, 332, 332, 351, 400, 400, 437], "ζ = 1/8*": [26, 40, 61, 97, 98, 101, 106, 106, 112, 212, 213, 220, 281, 284, 314, 316, 318, 322, 330, 331, 351, 401, 403, 436], "ζ = 1/4": [48, 69, 95, 99, 100, 109, 114, 120, 127, 194, 199, 207, 284, 292, 307, 315, 318, 325, 325, 332, 354, 405, 409, 433], "ζ = 3/8*": [66, 88, 90, 93, 95, 113, 122, 130, 159, 180, 190, 195, 286, 295, 303, 313, 315, 322, 325, 332, 356, 408, 416, 425], "ζ = 1/2": [79, 81, 84, 84, 101, 118, 125, 125, 176, 176, 183, 192, 283, 293, 311, 311, 313, 322, 322, 331, 357, 409, 419, 419]}, "(ζ, ζ, ζ)": {"ζ = 0": [0, 0, 0, 97, 97, 97, 103, 103, 104, 219, 219, 226, 280, 280, 316, 316, 316, 320, 332, 332, 351, 400, 400, 437], "ζ = 1/8*": [34, 34, 80, 95, 99, 99, 111, 111, 112, 210, 210, 217, 283, 283, 312, 318, 318, 323, 329, 329, 352, 403, 403, 436], "ζ = 1/4*": [58, 58, 90, 94, 94, 112, 119, 119, 151, 195, 195, 200, 288, 288, 301, 315, 315, 327, 327, 330, 351, 407, 407, 430], "ζ = 3/8*": [70, 70, 78, 84, 84, 95, 96, 96, 193, 201, 201, 201, 288, 288, 288, 300, 300, 327, 327, 335, 345, 407, 407, 414], "ζ = 1/2": [68, 68, 68, 77, 77, 77, 78, 78, 208, 209, 209, 209, 283, 283, 283, 293, 293, 327, 327, 327, 346, 406, 406, 406]}}, "density_of_states": {"bin_width_cm-1": 25, "percent_of_modes": [0, 1, 5, 14, 11, 3, 2, 9, 4, 0, 0, 11, 14, 9, 3, 0, 10, 3]}, "mean_frequency_cm-1": 232, "mean_frequency_by_element_cm-1": {"Zn": 155, "O": 389, "S": 282}, "debye_temperature_of_the_mean_frequency_K": 446, "widest_gap_cm-1": 54, "branch_groups": [{"branches": 12, "range_cm-1": [0, 226], "kinetic_energy_percent": {"Zn": 86, "S": 13}}, {"branches": 8, "range_cm-1": [280, 337], "kinetic_energy_percent": {"S": 79, "Zn": 18}}, {"branches": 1, "range_cm-1": [345, 357], "kinetic_energy_percent": {"S": 84, "Zn": 15}}, {"branches": 3, "range_cm-1": [400, 443], "kinetic_energy_percent": {"O": 86}}], "zero_point_energy_meV_per_atom": 43.2, "vibrational_free_energy_meV_per_atom": {"50 K": 43, "100 K": 40, "200 K": 25, "298 K": 1, "600 K": -114, "1000 K": -325}, "vibrational_entropy_J_per_K_mol_atoms": {"50 K": 2.7, "100 K": 8.5, "200 K": 19.5, "298 K": 27.8, "600 K": 44.1, "1000 K": 56.5}, "isochoric_heat_capacity_J_per_K_mol_atoms": {"50 K": 5.4, "100 K": 11.9, "200 K": 19.3, "298 K": 22.0, "600 K": 24.2, "1000 K": 24.7}, "isochoric_specific_heat_at_298_K_J_per_g_K": 0.472, "mean_on_site_force_constant_N_per_m": {"Zn": 119, "O": 148, "S": 165}, "rms_displacement_along_one_axis_at_298_K_Å": {"Zn": 0.1, "O": 0.088, "S": 0.089}, "rms_displacement_along_one_axis_at_0_K_Å": {"Zn": 0.046, "O": 0.056, "S": 0.049}}, "ground_state": {"method": "r²SCAN", "program": "dft", "energy_above_hull_meV_per_atom": 79, "magnetic_order": "none"}, "notes_on_the_results": {"notes": ["The zone's boundary is listed only where a wave doubles the cell. The softest mode there has 73% of its kinetic energy on Zn and 27% on S."]}, "run_times": {"this_property": ["r²SCAN single point, 5 runs (8 atoms, 256 k-points): 8 to 23 s each on 4 vCPUs (AMD EPYC), summing to 93 s.", "r²SCAN single point, 24 runs: from 14 s (16 atoms, 128 k-points) to 43 s (32 atoms, 64 k-points) on 16 vCPUs (AMD EPYC), summing to 10 min.", "r²SCAN DFPT permittivity and Born charges with their ground state (8 atoms, 108 k-points, further k-points of its own for the field's response): 33 s on 4 vCPUs (Intel Xeon 6975P-C).", "phonopy, phonon spectrum and thermal properties from given force constants (8 atoms): 2 s on 4 vCPUs (AMD EPYC).", "phonopy, phonon density of states from given force constants (8 atoms): 2 s on 4 vCPUs (AMD EPYC).", "phonopy, phonon dispersion from given force constants (8 atoms): 2 s on 4 vCPUs (AMD EPYC).", "Together these used 2.9 vCPU-hours."]}}